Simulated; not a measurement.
{"formula": "Hf3Ir5", "space_group": "Cmmm", "property": "relaxed structure and formation energy", "method": {"name": "r²SCAN", "program": "dft", "known_error": "On alloys and other crystals with few anions or none in our tests, it missed measured formation enthalpies by 0.05 eV per atom and volumes by 1.5% on average. Its competing phases and elements may have used any of our builds. Put on one zero, their energies agreed within 0.13 meV per atom in nine of ten, but about one magnetic run in fifty ended in another state."}, "notes": ["A learned potential took the relaxation's first steps, and DFT finished it. No distortion of lower symmetry was looked for, except any that an order of spins or orbitals brings, so the crystal may be unstable against one.", "The values with spin–orbit coupling rest on a further run, with no atom moved. All the others leave it out.", "The hull is built from a list of measured and predicted phases of these elements, in the same method. Most of those were relaxed by a learned potential and then loosely by DFT, which in a few left the potential's cell as it was.", "In our tests the cohesive energies of 22 transition metals missed by 0.4 eV per atom on average, and a compound carries its elements' errors in proportion.", "The states at the Fermi level are averaged over about 0.1 eV.", "A label such as Hf1 counts that element's sites, in the structure's order.", "The formation energy is relative to hcp Hf and fcc Ir."], "values": {"formation_energy_eV_per_atom": -0.94, "energy_above_hull_meV_per_atom": 15, "cohesive_energy_eV_per_atom": 7.78, "band_gap_eV": 0.0, "states_at_fermi_level_per_eV_per_atom": 0.44, "unenhanced_sommerfeld_coefficient_mJ_per_K2_per_mol_of_atoms": 1.03, "density_g_per_cm3": 18.98, "volume_Å3_per_atom": 16.37, "magnetic_order": "none", "formation_energy_with_spin_orbit_eV_per_atom": -0.935, "band_gap_with_spin_orbit_eV": 0.0, "states_at_fermi_level_with_spin_orbit_per_eV_per_atom": 0.44, "dimensions_of_bonding": 3, "is_polar": false, "nearest_neighbours_Å": {"Hf–Ir": 2.68}, "neighbours": {"Hf1": "8 Ir (4 at 2.68 and 4 at 2.80 Å) and 4 Hf at 3.19 Å [cuboctahedron]", "Hf2": "10 Ir at 2.72 to 2.91 Å and 2 Hf at 3.19 Å", "Ir1": "4 Hf at 2.76 Å and 8 Ir (4 at 2.80 and 4 at 2.95 Å) [cuboctahedron]", "Ir2": "6 Hf (2 at 2.80 and 4 at 2.83 Å) and 6 Ir (2 at 2.80 and 4 at 2.97 Å) [cuboctahedron]", "Ir3": "6 Hf (2 at 2.68, 2 at 2.72 and 2 at 2.91 Å) and 6 Ir (2 at 2.95 and 4 at 2.97 Å)"}, "lowest_mixture_of_other_formulas": [{"formula": "HfIr2", "space_group": "I4_1/amd", "share_of_atoms": 0.75, "formation_energy_eV_per_atom": -0.923, "structure_is_from": "OQMD"}, {"formula": "HfIr", "space_group": "Cmcm", "share_of_atoms": 0.25, "formation_energy_eV_per_atom": -1.053, "structure_is_by_analogy": true}], "energy_above_that_mixture_meV_per_atom": 15}, "structure": {"cell": {"a": 7.445, "b": 8.347, "c": 4.214}, "sites": [["Hf", "2a", 0, 0, 0], ["Hf", "4j", 0, 0.2873, 0.5], ["Ir", "2b", 0.5, 0, 0], ["Ir", "4e", 0.25, 0.25, 0], ["Ir", "4h", 0.2226, 0, 0.5]], "relaxed_in": "r²SCAN", "before_relaxation": {"source": "a calculated one, made by putting other elements into a structure from the Materials Project or the Crystallography Open Database and relaxing it with the learned potential PET-OMat", "space_group": "Cmmm", "cell": {"a": 7.485, "b": 8.403, "c": 4.221}, "sites": [["Hf", "2a", 0, 0, 0], ["Hf", "4j", 0, 0.2858, 0.5], ["Ir", "2b", 0.5, 0, 0], ["Ir", "4e", 0.25, 0.25, 0], ["Ir", "4h", 0.225, 0, 0.5]]}}, "notes_on_the_results": {"notes": ["Another structure of this formula, one built by analogy with a form of Hf₃Rh₅, in space group Pbam, lies 5 meV per atom above the crystal, which counts as a tie, and has nearly the same volume.", "The relaxed crystal is itself among the listed phases, one from Alexandria.", "No lower state came from starting with parallel or opposed spins."]}, "run_times": {"relaxation_and_ground_state": ["The learned potential PET-MAD, first guess at the structure, which DFT may not use (8 atoms): 15 s on 4 vCPUs (AMD EPYC).", "r²SCAN single point, 8 runs (8 atoms): from 11 s (320 k-points, light settings) to 24 s (686 k-points) on 4 vCPUs (AMD EPYC), summing to 2.1 min.", "r²SCAN single point, 4 runs (16 atoms, spin-polarised, light settings): from 13 s (5×5×5 k-mesh) to 23 s (160 k-points) on 16 vCPUs (AMD EPYC), summing to 69 s.", "r²SCAN relaxation, 2 runs (8 atoms): 12 s (300 k-points, 6 steps) and 14 s (686 k-points, 3 steps) on 16 vCPUs (AMD EPYC).", "r²SCAN single point with band energies (8 atoms, 336 k-points, bands at 274 k-points): 15 s on 16 vCPUs (AMD EPYC).", "r²SCAN single point with density of states (8 atoms, 128 k-points, 1,024-point k-mesh for the density of states): 22 s on 4 vCPUs (AMD EPYC).", "r²SCAN+SOC single point with density of states (8 atoms, 128 k-points, 1,024-point k-mesh for the density of states): 34 s on 16 vCPUs (AMD EPYC).", "Together these used 49 vCPU-minutes."]}}